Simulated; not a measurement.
{"formula": "TiVMo2", "space_group": "P4/mmm", "property": "plasma frequency and Fermi velocity", "method": {"name": "r²SCAN", "program": "The DFT code and BoltzTraP2 26.3.1", "known_error": "In our tests on 28 metals, its plasma frequencies missed the measured ones by 13% in the median and were mostly too high, most of all in the magnets Fe and FeSn, at 1.7 and 2.6 times the measured."}, "notes": ["BoltzTraP2 interpolated the bands from 726 irreducible k-points. The sums over the Fermi surface are at 300 K, without spin–orbit coupling. The plasma frequency is Drude's, unscreened. All electrons are taken to have one mean free path λ, which isn't calculated. Correlations that make electrons heavier are left out."], "values": {"plasma_frequency_eV": 7.21, "rms_fermi_velocity_1e5_m_per_s": 4.75, "resistivity_times_mean_free_path_1e-16_ohm_m2": 5.2, "lowest_plasma_frequency_eV": 6.97, "highest_plasma_frequency_eV": 7.32, "resistivity_times_mean_free_path_along_best_axis_1e-16_ohm_m2": 5.02, "resistivity_times_mean_free_path_along_worst_axis_1e-16_ohm_m2": 5.6}, "structure": {"cell": {"a": 3.086, "c": 6.294}, "sites": [["Ti", "1a", 0, 0, 0], ["V", "1b", 0, 0, 0.5], ["Mo", "2h", 0.5, 0.5, 0.2616]], "relaxed_in": "r²SCAN", "starting_structure": "a calculated one from the Alexandria database"}, "ground_state": {"method": "r²SCAN", "program": "dft", "energy_above_hull_meV_per_atom": 64, "magnetic_order": "none"}, "notes_on_the_results": {"notes": ["The plasma frequency is 7.32 eV in the ab plane and 6.97 along c, with a root mean square of 7.21. On their own k-mesh, these sums have 1.32 states per eV and atom at the Fermi level.", "The resistivity times λ is 5.02 × 10⁻¹⁶ Ω m² in the ab plane and 5.60 along c, with a harmonic mean of 5.20."]}, "run_times": {"this_property": ["r²SCAN single point with band energies, 5 runs (4 atoms, 810 k-points): from 9 s (bands at 126 k-points) to 16 s (bands at 320 k-points) on 4 vCPUs, summing to 60 s.", "BoltzTraP2, band interpolation and Boltzmann transport, 3 runs (4 atoms, 6 bands): from 10 s (126 irreducible k-points) to 16 s (726 irreducible k-points) on 4 vCPUs (Intel Xeon), summing to 38 s.", "Together these used 6.5 vCPU-minutes."]}}